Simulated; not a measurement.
{"formula": "CaAgSn", "space_group": "P-6m2", "property": "Bader charges", "method": {"name": "r²SCAN, with Bader's analysis of the density", "program": "our DFT code", "known_error": "In our tests on over 100 crystals, our DFT code's and VASP's mean charges of an element differed by 0.01 e in the median, and by about 0.3 e at most, in perchlorates, where our DFT code's match a calculation with all the electrons."}, "notes": ["A Bader charge is not an oxidation state: in a salt it's usually smaller, and in an alloy it also counts how the atoms share the space.", "Our own script averages the atoms' charges, and gives any maximum of the density on a bond between two like atoms of a non-metal or metalloid to those atoms.", "Electrons between the atoms, as in an electride, count as an atom's unless the density has a maximum there.", "The values leave out spin–orbit coupling."], "caution": "The crystal's structure or ground state is in some doubt; see the notes after the results.", "structure": {"cell": {"a": 4.833, "c": 3.645}, "sites": [["Ca", "1a", 0, 0, 0], ["Ag", "1d", "1/3", "2/3", 0.5], ["Sn", "1f", "2/3", "1/3", 0.5]], "relaxed_in": "r²SCAN", "starting_structure": "a calculated one from the Alexandria database"}, "values": {"mean_charges_e": {"Ca": 1.39, "Ag": -0.64, "Sn": -0.74}, "mean_basin_volumes_Å3": {"Ca": 14.6, "Ag": 26.7, "Sn": 32.4}}, "ground_state": {"method": "r²SCAN", "program": "our DFT code", "energy_above_hull_meV_per_atom": 14, "magnetic_order": "none"}, "notes_on_the_results": {"notes": ["The remaining notes are on the crystal's structure and ground state.", "The crystal lies 14 meV per atom above another structure of this formula, one built by analogy with a form of CaCuSn, in space group Imm2."]}, "run_times": {"this_property": ["Our DFT code, r²SCAN single point with Bader charges (3 atoms, 3,528 k-points): 31 s on 4 vCPUs (Intel Xeon)."]}}